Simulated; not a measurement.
{"formula": "Sc2PdAl6", "space_group": "P-3m1", "property": "plasma frequency and Fermi velocity", "method": {"name": "r²SCAN", "program": "The DFT code and BoltzTraP2 26.3.1", "known_error": "In our tests on 28 metals, its plasma frequencies missed the measured ones by 13% in the median and were mostly too high, most of all in the magnets Fe and FeSn, at 1.7 and 2.6 times the measured."}, "notes": ["BoltzTraP2 interpolated the bands from 1112 irreducible k-points. The sums over the Fermi surface are at 300 K, without spin–orbit coupling. The plasma frequency is Drude's, unscreened. All electrons are taken to have one mean free path λ, which isn't calculated. Correlations that make electrons heavier are left out."], "values": {"plasma_frequency_eV": 4.32, "rms_fermi_velocity_1e5_m_per_s": 5.25, "resistivity_times_mean_free_path_1e-16_ohm_m2": 15.1, "lowest_plasma_frequency_eV": 4.26, "highest_plasma_frequency_eV": 4.34, "resistivity_times_mean_free_path_along_best_axis_1e-16_ohm_m2": 13.5, "resistivity_times_mean_free_path_along_worst_axis_1e-16_ohm_m2": 16.1}, "structure": {"cell": {"a": 5.596, "c": 5.829}, "sites": [["Sc", "2d", "1/3", "2/3", 0.1236], ["Pd", "1a", 0, 0, 0], ["Al", "6i", 0.173, 0.827, 0.6816]], "relaxed_in": "r²SCAN", "starting_structure": "a calculated one from the Alexandria database"}, "ground_state": {"method": "r²SCAN", "program": "dft", "energy_above_hull_meV_per_atom": 94, "magnetic_order": "none"}, "notes_on_the_results": {"notes": ["The plasma frequency is 4.34 eV in the ab plane and 4.26 along c, with a root mean square of 4.32. On their own k-mesh, these sums have 0.45 states per eV and atom at the Fermi level.", "The resistivity times λ is 16.1 × 10⁻¹⁶ Ω m² in the ab plane and 13.5 along c, with a harmonic mean of 15.1."]}, "run_times": {"this_property": ["r²SCAN single point with band energies (9 atoms, 336 k-points, bands at 62 k-points): 15 s on 4 vCPUs (Intel Xeon).", "r²SCAN single point with band energies, 6 runs (9 atoms, 336 k-points): from 5 s (bands at 165 k-points) to 17 s (bands at 1,112 k-points) on 16 vCPUs, summing to 47 s.", "BoltzTraP2, band interpolation and Boltzmann transport, 4 runs (9 atoms, 6 bands): from 5 s (62 irreducible k-points) to 14 s (1,112 irreducible k-points) on 4 vCPUs (AMD EPYC), summing to 33 s.", "Together these used 16 vCPU-minutes."]}}